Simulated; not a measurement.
{"step": "cyclo[C(CCH)CCHCHCH]* + O* → cyclo[C(CCH)CCCHCH]* + OH*", "face": "Ir(211)", "about": "Part of a network of reactions for the thermal atomic layer deposition of Ir on itself. The slab was cut from the crystal at rev-vdW-DF2's lattice (a = 3.859 Å), and is 8.5 Å thick, with its lowest 50% of atoms held. It has (111) terraces three atoms wide, between (100) steps. In rev-vdW-DF2's tests of this slab with Cl, CO and an adatom, a finer k-mesh than the energies' moved an energy of adsorption by up to 0.008 eV (0.4%), a wider cell (where the site was the same) by 0.009 eV (0.5%), and more held layers by 0.02 eV (1.2%), where the percentages are of those energies' mean size.", "method": "Plane-wave PAW DFT in our DFT code. rev-vdW-DF2 made the structures and vibrations, from starts that learned potentials proposed, and r²SCAN+rVV10, optB88-vdW and RPBE are single points on those structures. optB88-vdW is close kin to rev-vdW-DF2, so their agreement shows little, and RPBE has no dispersion, so it binds large fragments too weakly. A star marks what is adsorbed. Each fragment is alone in its cell on a clean face, where a film that grows is crowded and rough. Energies are electronic, with no zero-point energy unless they say so. The slab is Ir72, with its lowest 36 atoms held, in a cell of 1.09 nm² by 25 Å, with a dipole correction. Its k-mesh is 2×2 shifted for structures and 3×3 shifted for energies, which are extrapolated from a Gaussian smearing of 0.2 eV. Each energy had a search for lower electronic states. rev-vdW-DF2's also tested for a magnet, and the other methods have spin only where it found one. Wavenumbers are with the slab held still, so by the reduced mass the stretch of a bond to one of its atoms is too low, by up to about half where that atom is much the lighter. Reactants and products are each at their lowest found, and apart, from runs that aren't among those timed here. Atoms count as bonded within 1.22 times the sum of their covalent radii plus 0.1 Å, and hollows of different stacking aren't told apart.", "search": "The learned potential PET-MAD began 18 scans and 40 guesses with the bonds half made, and refined the lowest, which it also tried at 24 other places. Another learned potential climbed from 32 copies of the lowest tops. DFT tried 2 of the lowest paths, and a lower one may exist. Moves between sites and conformers are taken to be faster than the step. One calculator jumped between all these structures, which is the likely cause of any warning on its trajectory's energy.", "known_errors": ["Against 15 barriers of small molecules on Ru, Rh, Ir and NiAl, derived from measurements (three are those of functionals that match molecular beams, one of them RPBE), the mean absolute error was 0.41 eV (46% of the mean size) in rev-vdW-DF2, 0.50 (55%) in r²SCAN+rVV10, 0.35 (39%) in optB88-vdW and 0.16 (18%) in RPBE. On average rev-vdW-DF2 put the 7 from the gas 0.56 eV (77%) too low, the 5 splittings on the surface 0.29 eV (31%) too low and the 3 recombinations 0.28 eV (22%) too high. In rev-vdW-DF2, 29 differences between them of over 0.2 eV (0.87 on average) were 58% off, and 86% had the right sign. So rev-vdW-DF2 missed our pass mark (0.2 eV and 25%, with differences under 50% off and 85% right in sign). RPBE met it. Trends between faces are barely tested. No measured case had a halogen, a precursor or a large ligand, or was on Mo or a silicide.", "A random 162 steps were searched again on PET-MAD alone, about three times as hard and from another seed. In rev-vdW-DF2 its top was over 0.1 eV lower (about 14% of a typical barrier) in 24, and that much higher in 11. Only 10 of the lower ones were converged saddles that lead to the products, and those were at most 0.5 eV lower.", "As a test of the program alone, VASP made r²SCAN+rVV10 single points on the same structures for 1099 steps of smaller fragments without spin. Its barriers differed from our DFT code's by a mean 0.004 eV (0.6% of their mean size), and by at most 0.03."], "outcome": "The top is a saddle that was converged on DFT's forces, with a negative curvature along its mode. DFT relaxations from its two sides gave the structures before and after it. Those could stop at 0.05 eV/Å, so either may be a shelf and no true minimum.", "top_above_the_reactants_eV": {"rev-vdW-DF2": 1.9, "r²SCAN+rVV10": 1.94, "optB88-vdW": 1.99, "RPBE": 2.11, "range": "0.21 eV, 11% of their mean size (0.09 eV without RPBE)"}, "reaction_energy_eV": {"rev-vdW-DF2": 0.76, "r²SCAN+rVV10": 0.94, "optB88-vdW": 0.62, "RPBE": 0.24, "range": "0.70 eV, 109% of their mean size (0.32 eV without RPBE)", "signs": "agree"}, "rates": {"about": "By transition-state theory, at kT/h over the highest in free energy of the top and the two sides, with no tunnelling, diffusion or count of equivalent paths. Where two fragments meet, a constant is per site, and is to be multiplied by both coverages. The adsorbate's atoms vibrate harmonically on a rigid slab, with imaginary modes and those under 50 cm⁻¹ raised to that, which understates the entropy of what is loosely bound.", "°C": [200, 300, 400], "forward": {"rev-vdW-DF2_zero_point_change_to_the_top_eV": -0.15, "rev-vdW-DF2_prefactor_over_the_top_at_300_°C_per_s": "4.4e+12", "log10_rate_constant_per_s": {"rev-vdW-DF2": [-6.1, -2.8, -0.5], "r²SCAN+rVV10": [-6.4, -3.1, -0.7], "optB88-vdW": [-7.0, -3.6, -1.1], "RPBE": [-8.3, -4.6, -2.0], "range": [2.2, 1.8, 1.5], "range_without_RPBE": [0.9, 0.8, 0.6]}}, "backward": {"rev-vdW-DF2_zero_point_change_to_the_top_eV": -0.12, "rev-vdW-DF2_prefactor_over_the_top_at_300_°C_per_s": "3.9e+11", "log10_rate_constant_per_s": {"rev-vdW-DF2": [0.8, 2.6, 3.9], "r²SCAN+rVV10": [2.4, 3.9, 5.0], "optB88-vdW": [-1.7, 0.5, 2.2], "RPBE": [-7.1, -3.8, -1.6], "range": [9.5, 7.7, 6.6], "range_without_RPBE": [4.1, 3.4, 2.8]}}}, "in_rev-vdW-DF2": {"apart": {"cyclo[C(CCH)CCHCHCH]*": "C to 2 Ir (×3); C to 1 Ir (×4)", "O*": "O to 2 Ir", "cyclo[C(CCH)CCCHCH]*": "C to 2 Ir (×4)", "OH*": "O to 2 Ir"}, "along_the_path": {"before": {"eV_against_the_top_on_the_structures_mesh": -1.02, "parting_C6–H7_Å": 1.09, "forming_H7–O12_Å": 2.27, "bonded": "C to 2 Ir (×2); C to 1 Ir (×4); O to 2 Ir"}, "top": {"eV_against_the_top_on_the_structures_mesh": 0.0, "parting_C6–H7_Å": 1.55, "forming_H7–O12_Å": 1.13, "bonded": "C to 2 Ir (×3); C to 1 Ir (×4); O to 2 Ir"}, "after": {"eV_against_the_top_on_the_structures_mesh": -0.04, "parting_C6–H7_Å": 1.89, "forming_H7–O12_Å": 1.01, "bonded": "C to 2 Ir (×3); C to 1 Ir (×4); O to 2 Ir"}}, "at_the_top": {"bonds_to_the_slab_Å": {"C1–Ir(s)": [2.1, 2.11], "C3–Ir(s)": [2.08, 2.25], "C4–Ir(s)": [2.34], "C5–Ir(s)": [1.99, 2.44], "C6–Ir(s)": [2.33], "C8–Ir(s)": [2.13], "C10–Ir(s)": [2.13], "O12–Ir(s)": [2.03, 2.09]}, "own_bonds_Å": {"C1–C3": 1.47, "C3–C4": 1.44, "C4–C5": 1.47, "C5–C6": 1.44, "C6–C8": 1.48, "C4–C10": 1.48, "C8–C10": 1.5}, "bader_charge_e": -1.4, "bader_charges_e": {"C1": -0.24, "C3": -0.19, "C4": -0.06, "C5": -0.19, "C6": -0.29, "C8": -0.12, "C10": -0.11, "O12": -0.9}, "work_function_eV": {"clean": 5.53, "with_it": 4.95}, "d_band_centre_of_the_bonded_atoms_when_clean_eV": -2.1, "largest_move_of_a_slab_atom_Å": 0.15, "wavenumbers_cm-1": "699i 165 235 282 330 339 358 382 417 427 482 509 570 591 618 638 712 783 787 808 853 900 927 987 1028 1086 1138 1158 1171 1218 1237 1313 1322 2964 3020 3035", "structure_Å": "C1 0.00 0.00 0.67; H2 -0.32 0.75 1.41; C3 1.45 -0.21 0.56; C4 2.17 -1.38 0.99; C5 3.57 -1.66 0.59; C6 3.93 -3.01 0.96; H7 5.08 -4.04 0.94; C8 2.77 -3.56 1.69; H9 2.91 -4.23 2.55; C10 1.65 -2.57 1.69; H11 1.00 -2.45 2.57; O12 5.73 -4.94 0.74; Ir(s) -0.19 0.49 -1.37; Ir(s) -1.52 -1.31 0.02; Ir(s) 1.94 -1.30 -1.34; Ir(s) 2.31 1.31 -0.58; Ir(s) 4.08 -3.01 -1.37; Ir(s) 4.50 -0.42 -0.65; Ir(s) 2.51 -4.87 0.03; Ir(s) 0.45 -3.19 0.04; Ir(s) 6.22 -4.69 -1.28; Ir(s) 4.72 -6.55 0.03"}}, "run_times": ["a search for a fragment's poses with the learned potential PET-MAD (83 atoms): 969 s on 16 vCPUs (AMD EPYC).", "a search for a step's saddles with the learned potential PET-MAD (84 atoms): 1,408 s on 16 vCPUs (Intel Xeon).", "rev-vdW-DF2 search for a saddle and its ends in our DFT code, with the learned potential PET-MAD choosing the steps (84 atoms): 1,059 s on 16 vCPUs (Intel Xeon).", "rev-vdW-DF2 relaxation of a slab in our DFT code (72 atoms): 37 s on 16 vCPUs (AMD EPYC).", "rev-vdW-DF2 single point on a slab in our DFT code, with a search for lower electronic states, 3 runs (72 to 84 atoms): 23 to 886 s each on 16 vCPUs (AMD EPYC, Intel Xeon).", "r²SCAN+rVV10 single point on a slab in our DFT code, with a search for lower electronic states, 2 runs (72 to 84 atoms): 120 to 468 s each on 16 vCPUs (AMD EPYC, Intel Xeon).", "optB88-vdW single point on a slab in our DFT code, with a search for lower electronic states, 2 runs (72 to 84 atoms): 48 to 54 s each on 16 vCPUs (AMD EPYC).", "RPBE single point on a slab in our DFT code, with a search for lower electronic states, 2 runs (72 to 84 atoms): 37 to 126 s each on 16 vCPUs (AMD EPYC, Intel Xeon).", "searches for saddles and their ends with a learned potential, and not DFT (84 atoms): 48 s on one shared H100.", "rev-vdW-DF2 force constants of an adsorbate by finite differences in our DFT code, 2 runs (84 atoms): 664 to 1,748 s each on 16 vCPUs (AMD EPYC)."]}